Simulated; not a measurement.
{"formula": "BaCa2Ag2Sn2", "space_group": "R-3m", "property": "electron–phonon coupling and superconductivity", "method": {"name": "An attempt at harmonic phonons and their coupling to the electrons by linear response in r²SCAN, without spin–orbit coupling, and then at the isotropic Eliashberg equations, with an assumed μ* of 0.13, the conventional value (arXiv:cond-mat/9604124), which we take at the phonons' root mean square energy", "program": "dft"}, "notes": ["The DFT code relaxed the crystal again in r²SCAN, where its volume is the same. Linear response gave its harmonic phonons and their coupling to the electrons, on a mesh that stands for a supercell 15 Å wide. The electrons' smearing of 0.4 eV, with which the phonons were calculated, can hide a weak charge-density wave. For the sums over the Fermi surface, the phonons and their coupling were interpolated onto a much denser mesh."], "caution": "Some of these results are doubtful; see the notes after them.", "values": {"electron_phonon_coupling_lambda": null, "superconducting_temperature_K": null}, "structure": {"cell": {"a": 4.972, "c": 29.442}, "sites": [["Ba", "3a", 0, 0, 0], ["Ca", "6c", 0, 0, 0.1299], ["Ag", "6c", 0, 0, 0.4156], ["Sn", "6c", 0, 0, 0.2486]], "relaxed_in": "r²SCAN", "starting_structure": "a calculated one from the Alexandria database"}, "ground_state": {"method": "r²SCAN", "program": "dft", "energy_above_hull_meV_per_atom": 8, "magnetic_order": "none"}, "notes_on_the_results": {"notes": ["No value is given. It is a semimetal or a poor metal, with a plasma energy of 0.9 eV in r²SCAN, whose few carriers depend too much on the functional and the mesh.", "The run's numbers follow all the same. They may be far off.", "Coupling: λ = 0.08, with 0.11 states per eV per atom at r²SCAN's Fermi level. The phonons that couple have a logarithmic mean of 10.4 meV and a root mean square of 13.3 meV, so λ⟨ω²⟩ = 15 meV². That product goes inversely as the mass of the atoms that move, so it weighs light atoms most, and compares the strength of scattering only between crystals of like masses. The highest phonon is 25.2 meV.", "Phonons under 9.6 meV give half of λ. By wavevector, the 9% of the zone that couples most strongly gives half. The three lowest of the 21 branches give 21%. By the atoms that move, Ba gives 0.02, Ca gives 0.02, Ag gives 0.02 and Sn gives 0.02.", "Transition: the isotropic Eliashberg equations give none down to 0.1 K with an assumed repulsion of μ* = 0.13, or even 0.10.", "The coupling makes the electrons 1 + λ = 1.08 times as heavy, and with that their heat capacity over the temperature is γ = 1.90 mJ/(mol K²) per formula unit. The bands alone give a plasma energy of E = 0.9 eV and a Fermi speed of v = 0.30 × 10⁶ m/s, in the mean over directions. With no isotropic transition, no gap, penetration depth or coherence length is given.", "With an eighth of the points on the mesh for the Fermi surface, λ comes out 1% higher. The full mesh's density of states is within 3% of the converged one. The phonons' own mesh wasn't refined. At q = (0, 0, 1.5) and q = (0.5, 0, 0.5) in the reciprocal axes of the cell that is given, where a distortion would double the primitive cell, the phonons are merely interpolated, so an instability there could be missed.", "The remaining notes are on the crystal's structure and ground state.", "The ground state's bands, in r²SCAN, touch or overlap only slightly, and that functional can close a real gap."], "on_the_method": {"known_error": "In our tests on 39 superconductors it gave 0.3 to 5.5 times the measured transition temperature, and typically 1.3 times, on 20 its λ was typically 1.5 times the value inferred from experiment, and a few metals that hardly superconduct, or don't, got transitions of up to 12 K. Those runs had passed the checks that this one failed."}}, "run_times": {"this_property": ["r²SCAN single point, 2 runs (7 atoms): 8 s (49 k-points) and 13 s (400 k-points) on 4 vCPUs (Intel Xeon).", "r²SCAN relaxation (7 atoms, 242 k-points, 2 steps): 8 s on 16 vCPUs (Intel Xeon).", "r²SCAN DFPT electron–phonon coupling with its ground state, Boltzmann resistivity and Eliashberg equations (7 atoms, 128 k-points, 16-point q-mesh, 3,456-point fine k- and q-mesh): 46 min on 60 vCPUs (Intel Xeon).", "Together these used 46 vCPU-hours."]}}